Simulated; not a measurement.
{"formula": "La2O2(CO3)", "space_group": "Ama2", "property": "spontaneous polarisation and its reversal", "method": {"name": "r²SCAN, by the Berry phase along a path from a relaxed non-polar structure, at 0 K", "program": "The DFT code, with our own scripts for that structure, the path, the branch and the barrier", "known_error": "No measurement tests this route's polarisation, but those of 22 ferroelectric phases were typically 28% from the measured ones in our tests."}, "notes": ["The polarisation by this route is the change from the reference, a non-polar structure halfway to the reversed crystal, on the one branch that the Berry phase follows over 7 points of a path from there to the crystal, which are interpolated and not relaxed. It is the charge that this route carries, and one that moves other atoms, or turns whole molecules, can give another size or the opposite sign.", "The reference was relaxed with its symmetry held, and is given with its own axes, origin and order of sites.", "The shifts of the crystal's sites run from the reference to the crystal, and are measured from the mean of the O atoms.", "The reference is the top of the path. Another route could be easier.", "The ideal field comes from the path's steepest slope of the energy against the polarisation, with the whole crystal turning over at once. Real crystals switch at far lower fields, by moving the walls between domains, if they don't break down first.", "References were sought only in the crystal's primitive cell. An antipolar order that needs a larger cell wasn't tried, and could lie far lower, even below the crystal.", "The remaining notes are on the crystal's structure and ground state.", "The gap in r²SCAN is typically 20 to 30% too narrow, by our tests."], "caution": "Some of these results are doubtful; see the notes after them.", "structure": {"cell": {"a": 16.006, "b": 7.002, "c": 4.115}, "sites": [["La", "8c", 0.0953, 0.1672, 0], ["C", "4b", 0.25, 0.0358, 0.3905], ["O", "4b", 0.25, 0.1223, 0.1177], ["O", "8c", 0.0568, 0.3325, 0.5013], ["O", "8c", 0.179, 0.4941, 0.0213]], "relaxed_in": "r²SCAN", "starting_structure": "a calculated one from the Materials Project"}, "values": {"spontaneous_polarisation_μC_per_cm2": null, "switching_barrier_upper_bound_meV_per_atom": 406, "polar_well_depth_upper_bound_meV_per_atom": null, "ideal_switching_field_upper_bound_MV_per_cm": 197, "polarisation_by_this_route_μC_per_cm2": 43.8, "its_components_along_the_axes_μC_per_cm2": {"c": -43.8}, "quanta_between_branches_μC_per_cm2": {"c": 28.6}, "shifts_along_the_polarisation_Å": {"La": 0.13, "C": 0.58, "O1": -0.35, "O2": 0.13, "O3": 0.05}, "reference_band_gap_eV": 3.07, "reference_energy_above_the_crystal_meV_per_atom": 406, "reference_structure": {"space_group": "Cmcm", "cell": {"a": 4.112, "b": 7.4, "c": 15.437}, "sites": [["La", "8f", 0, 0.1676, 0.0982], ["C", "4c", 0, 0.5255, 0.25], ["O", "4c", 0, 0.1563, 0.25], ["O", "8f", 0, 0.1653, 0.5623], ["O", "8f", 0, 0.4978, 0.1746]]}}, "ground_state": {"method": "r²SCAN", "program": "dft", "energy_above_hull_meV_per_atom": 23, "magnetic_order": "none"}, "notes_on_the_results": {"notes": ["The polarisation is given as this route's and not as the crystal's, since the route breaks covalent bonds of C and O, and so doesn't show that a field could reverse the crystal.", "The path has a gap at every point that was calculated.", "The reference lies so high that it says little of how firmly the crystal is polar, and no depth is given for the polar well.", "The search went on to far references, which take a large shear, or a shift of over 1.2 Å for some atom or 0.56 Å as a root mean square, but any that DFT was given couldn't be relaxed, or changed too far as it relaxed.", "Of three far references that were found, DFT was given only the nearest two.", "The remaining notes are on the crystal's structure and ground state.", "The crystal lies 23 meV per atom above another structure of this formula, one from the Materials Project in space group C2/c."]}, "run_times": {"this_property": ["r²SCAN relaxation, 3 runs (16 atoms): from 25 s (48 k-points, 8 steps) to 72 s (48 k-points, 12 steps) on 4 vCPUs (Intel Xeon), summing to 2.2 min.", "r²SCAN relaxation, 2 runs (16 atoms): 5 s (36 k-points, 2 steps) and 14 s (48 k-points, 13 steps) on 16 vCPUs.", "r²SCAN single point, 2 runs (16 atoms): 24 s (160 k-points) and 57 s (120 k-points) on 4 vCPUs (Intel Xeon).", "r²SCAN single point (16 atoms, 144 k-points): 9 s on 16 vCPUs (AMD EPYC).", "r²SCAN single point with band energies (16 atoms, 48 k-points, bands at 82 k-points): 8 s on 16 vCPUs (AMD EPYC).", "r²SCAN single point with band energies (16 atoms, 48 k-points, bands at 6 k-points): 16 s on 4 vCPUs (Intel Xeon).", "r²SCAN single point with Berry-phase polarisation, 7 runs (16 atoms, 72 k-points): 16 to 29 s each on 4 vCPUs (Intel Xeon), summing to 2.5 min.", "The learned potential PET-OMat, screening of polarisation-switching paths (16 atoms, 3 paths): 15 s on 4 vCPUs (Intel Xeon).", "Together these used 36 vCPU-minutes."]}}